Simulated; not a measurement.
{"formula": "HfRhPtAu", "space_group": "I-4m2", "property": "plasma frequency and Fermi velocity", "method": {"name": "r²SCAN", "program": "The DFT code and BoltzTraP2 26.3.1", "known_error": "In our tests on 28 metals, its plasma frequencies missed the measured ones by 13% in the median and were mostly too high, most of all in the magnets Fe and FeSn, at 1.7 and 2.6 times the measured."}, "notes": ["BoltzTraP2 interpolated the bands from 301 irreducible k-points. The sums over the Fermi surface are at 300 K, without spin–orbit coupling. The plasma frequency is Drude's, unscreened. All electrons are taken to have one mean free path λ, which isn't calculated. Correlations that make electrons heavier are left out."], "structure": {"cell": {"a": 4.106, "c": 7.762}, "sites": [["Hf", "2a", 0, 0, 0], ["Rh", "2c", 0, 0.5, 0.25], ["Pt", "2d", 0, 0.5, 0.75], ["Au", "2b", 0, 0, 0.5]], "relaxed_in": "r²SCAN", "starting_structure": "a calculated one from the Alexandria database"}, "values": {"plasma_frequency_eV": 4.78, "rms_fermi_velocity_1e5_m_per_s": 6.2, "resistivity_times_mean_free_path_1e-16_ohm_m2": 14.2, "lowest_plasma_frequency_eV": 4.33, "highest_plasma_frequency_eV": 5.58, "resistivity_times_mean_free_path_along_best_axis_1e-16_ohm_m2": 10.9, "resistivity_times_mean_free_path_along_worst_axis_1e-16_ohm_m2": 16.6}, "ground_state": {"method": "r²SCAN", "program": "dft", "energy_above_hull_meV_per_atom": 53, "magnetic_order": "none"}, "notes_on_the_results": {"notes": ["The plasma frequency is 4.33 eV in the ab plane and 5.58 along c, with a root mean square of 4.78. On their own k-mesh, these sums have 0.37 states per eV and atom at the Fermi level.", "The resistivity times λ is 16.6 × 10⁻¹⁶ Ω m² in the ab plane and 10.9 along c, with a harmonic mean of 14.2."]}, "run_times": {"this_property": ["r²SCAN single point with band energies, 3 runs (4 atoms, 800 k-points): from 14 s (bands at 105 k-points) to 21 s (bands at 320 k-points) on 4 vCPUs (AMD EPYC), summing to 56 s.", "BoltzTraP2, band interpolation and Boltzmann transport, 2 runs (4 atoms, 3 bands): 6 s (301 irreducible k-points) and 7 s (105 irreducible k-points) on 4 vCPUs (AMD EPYC).", "Together these used 4.6 vCPU-minutes."]}}